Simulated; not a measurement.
{"subject": "Diffusion of one Ag adatom at a close-packed step of Ni(100)", "series": ["Adatoms at a close-packed step of Ni(100), in which the adatom changes", "Ag adatoms at a close-packed step of metals' fcc (100) faces, in which the substrate's metal changes"], "substrate": "The cell has Ni₈₀ and one adatom, in 10.05 × 11.51 Å at 84°, and is 23.3 Å high. It was cut from the fcc crystal (a = 3.554 Å in RPBE), with close-packed rows along x, and its lowest 40 atoms are held. The slab is the vicinal (9 1 1) face, whose straight steps have no kinks and lie only four or five rows apart. In RPBE the slab's moments of over 0.3 μB are all parallel. The clean slab was relaxed in each semilocal method, also from one random shake, which found nothing lower by over 0.02 eV. No other reconstruction was tried, whatever the real face does.", "method": {"RPBE": "Plane-wave PAW in the DFT code, with a cutoff of 420 eV (the middle of a smooth one), 3 × 3 k-points centred on Γ, Gaussian smearing of 0.15 eV extrapolated to zero, and a dipole correction. Spin is collinear, with a free moment. Each site and saddle is converged to 0.03 eV/Å on DFT's own forces, and each saddle's DFT curvature along its path is negative or nearly zero, unless a doubt says otherwise. Forces had an SCF tolerance of 1e-6 eV an atom, which is looser than the default. Each energy had the default, and the program's search for lower electronic states. In a magnetic slab that search keeps the order of the slab's moments.", "r²SCAN+rVV10": "Converged in the same way at its own lattice constant (-2.5%), with a cutoff of 510 eV. Its points began at RPBE's, and it had no search of its own for other sites or paths.", "search": "The learned potential PET-OMat-S v1.0.0, corrected to this case's 39 RPBE points, proposed the structures. From 18 unlike places it found 4 sites and traced 6 paths between sites, and 1 exchange with one surface atom, of which DFT followed the lowest if it came within about 0.6 eV of the hops. Every energy here is DFT's, but which sites a saddle joins, and the stability of each point in other directions, rest on that corrected potential.", "left_out": "The energies have no zero-point or thermal part, and no spin–orbit coupling. The cell is neutral, and the surface has no defects but those named."}, "known_errors": ["Against 5 measured barriers along steps, r²SCAN+rVV10's median error is 35% (0.27 eV), and against 10 measured Ehrlich–Schwoebel barriers it is 0.15 eV (120% of their mean size), with 0.68 eV the worst. PBEsol's are 39% and 136%, and RPBE's 30% and 98%. Always guessing the median measured value would err by 18% and 0.05 eV (44%), so both miss our marks. It was noticed afterwards that one measured descent probably counts from a trap at the step's brink. Counted so, r²SCAN+rVV10's median error falls to 0.10 eV (85%), which still misses. Real steps have kinks, at which descent can be easier. On flat faces, mostly of metals, r²SCAN+rVV10's barriers have a median error of 26% against 87 measurements, which misses our mark of 20%.", "Against 26 measured adsorption energies of metal atoms, nearly all on metals, r²SCAN+rVV10's median error is 26% (0.53 eV; always guessing the measured median gives 15%), and it binds too strongly in 21. That misses our mark of 10%.", "A harder search from other starts, begun on another potential, was made for 7 random cases of this sort (1 slower one had not ended, and may do worse). It changed none of 27 barriers by over 0.03 eV, and 1 more had a value in only one of the searches. Rearranged structures are only met by chance, and it met one over 0.1 eV below the usual search's lowest in none of those cases.", "In 4 random cases at steps, one more layer with a finer k-mesh and more vacuum changed barriers by a mean of 0.02 eV (4% of their mean size) and at most 0.05 eV, and adsorption energies by a mean of 0.01 eV (1% or less of their mean size) and at most 0.01 eV. It changed one case's Ehrlich–Schwoebel barriers by more, from +0.09 to -0.06 eV by a hop, and from -0.07 to -0.16 by exchange. Wider terraces weren't tried. "], "meanings": "An adsorption energy is from the clean slab and the free atom, and is negative where the atom binds. The terrace's hop runs along the step, between the first and second rows behind the edge's own. A barrier for descending counts from the lowest site at the brink, or from the terrace's if the brink has none. An Ehrlich–Schwoebel barrier is the descent's saddle less that of the terrace's hop. In an exchange the adatom takes the place of an atom of the edge, and pushes it out to the step's foot. Exchange on the terrace and along the foot isn't covered, though on some (100) faces it is the terrace's easier move.", "energies_eV": {"barrier for hopping on the terrace": {"RPBE": 0.315, "r²SCAN+rVV10": 0.41}, "barrier for hopping along the step's foot": {"RPBE": 0.162, "r²SCAN+rVV10": 0.244}, "barrier for descending by a hop": {"RPBE": 0.482, "r²SCAN+rVV10": 0.819}, "Ehrlich–Schwoebel barrier, by a hop": {"RPBE": 0.155, "r²SCAN+rVV10": 0.455}, "barrier for descending by exchange": {"RPBE": 1.049, "r²SCAN+rVV10": 1.138}, "Ehrlich–Schwoebel barrier, by exchange": {"RPBE": 0.723, "r²SCAN+rVV10": 0.774}, "energy at the step's foot, from the terrace": {"RPBE": -0.246, "r²SCAN+rVV10": -0.29}, "adsorption energy at the step's foot": {"RPBE": -2.375, "r²SCAN+rVV10": -3.359}}, "rates_per_second": {"about": "At 25, 100, 250 and 400 °C, for crossing one copy of that saddle from the site that its barrier counts from, by transition-state theory with no tunnelling or recrossing. Every method takes RPBE's prefactors, which treat the adatom alone, on a held slab, as a quantum harmonic oscillator. The prefactors haven't been checked against measurements, and an error of 0.1 eV in a barrier changes a rate 49-fold at 25 °C and 5.6-fold at 400 °C.", "hopping on the terrace": {"prefactor": "1.9e12, 1.9e12, 1.9e12, 1.9e12 (from vibrations of 1.9, 2.0 and 3.5 THz at the site, and 1.9 and 3.6 THz across the saddle)", "RPBE": "9.1e6, 1.1e8, 1.8e9, 8.4e9", "r²SCAN+rVV10": "2.3e5, 5.6e6, 2.2e8, 1.6e9"}, "hopping along the step's foot": {"prefactor": "1.9e12, 1.9e12, 1.9e12, 1.9e12 (from vibrations of 1.7, 2.6 and 3.4 THz at the site, and 2.2 and 3.6 THz across the saddle)", "note": "The barrier is under 3 kT from 400 °C in RPBE. The motion is then no longer by separate hops, and the rate is only a scale.", "RPBE": "3.5e9, 1.2e10, 5.3e10, 1.2e11", "r²SCAN+rVV10": "1.4e8, 9.7e8, 8.6e9, 2.9e10"}, "descending by a hop": {"prefactor": "2.1e12, 2.1e12, 2.1e12, 2.1e12 (from vibrations of 1.9, 2.0 and 3.5 THz at the site, and 1.8 and 3.5 THz across the saddle)", "RPBE": "1.5e4, 6.4e5, 4.7e7, 5.1e8", "r²SCAN+rVV10": "3.0e-2, 1.8e1, 2.7e4, 1.5e6"}, "descending by exchange": {"prefactor": "1.9e12, 1.9e12, 1.9e12, 1.9e12 (assumed to be that for hopping on the terrace, so these rates may be tenfold off or more)", "RPBE": "3.6e-6, 1.3e-2, 1.5e2, 2.7e4", "r²SCAN+rVV10": "1.1e-7, 8.2e-4, 2.1e1, 5.8e3"}}, "sites_and_saddles_in_RPBE": {"terrace site": {"nearest_neighbours_A": "1 Ni at 2.66, 2 Ni at 2.67, 1 Ni at 2.68", "distance_beyond_the_edge's_row_A": -3.71, "height_over_the_edge's_row_A": 2.04, "most_displaced_atom_of_the_slab": "Ni, by 0.03 Å", "adatom's_Bader_charge_e": -0.01, "adatom's_Hirshfeld_moment_muB_along_the_top_layer's": -0.03, "change_in_the_work_function_eV": -0.3, "atoms_around_the_adatom_A": "Ag 0.00 0.00 0.00; Ni 1.26 1.54 -1.77; Ni 1.26 -0.96 -2.14; Ni -1.29 1.54 -1.77; Ni -1.29 -0.96 -2.14; Ni -0.02 0.54 -3.66"}, "saddle on the terrace": {"energy_over_the_terrace_site_eV": 0.315, "nearest_neighbours_A": "2 Ni at 2.56", "distance_beyond_the_edge's_row_A": -3.71, "height_over_the_edge's_row_A": 2.23, "most_displaced_atom_of_the_slab": "Ni, by 0.05 Å", "adatom's_Bader_charge_e": 0.03, "adatom's_Hirshfeld_moment_muB_along_the_top_layer's": -0.03, "change_in_the_work_function_eV": -0.35, "adatom's_rough_share_of_the_motion_along_the_path": 0.98, "atoms_around_the_adatom_A": "Ag 0.00 0.00 0.00; Ni 0.00 1.59 -2.00; Ni 0.00 -0.94 -2.38; Ni 2.50 1.55 -1.95; Ni -2.50 1.55 -1.95; Ni -2.50 -0.92 -2.32; Ni 2.50 -0.92 -2.32; Ni 1.26 0.58 -3.86; Ni -1.26 0.58 -3.86"}, "site at the brink": {"energy_over_the_terrace_site_eV": -0.011, "nearest_neighbours_A": "4 Ni at 2.67", "distance_beyond_the_edge's_row_A": -1.21, "height_over_the_edge's_row_A": 2.01, "most_displaced_atom_of_the_slab": "Ni, by 0.03 Å", "adatom's_Bader_charge_e": -0.03, "adatom's_Hirshfeld_moment_muB_along_the_top_layer's": -0.02, "change_in_the_work_function_eV": -0.31, "atoms_around_the_adatom_A": "Ag 0.00 0.00 0.00; Ni 1.27 -0.97 -2.14; Ni -1.28 -0.97 -2.14; Ni 1.27 1.52 -1.79; Ni -1.27 1.52 -1.79; Ni 0.00 0.56 -3.65"}, "saddle of the descent by a hop": {"energy_over_the_terrace_site_eV": 0.471, "nearest_neighbours_A": "2 Ni at 2.57", "distance_beyond_the_edge's_row_A": 0.76, "height_over_the_edge's_row_A": 2.09, "most_displaced_atom_of_the_slab": "Ni, by 0.02 Å", "adatom's_Bader_charge_e": 0.01, "adatom's_Hirshfeld_moment_muB_along_the_top_layer's": -0.03, "change_in_the_work_function_eV": -0.34, "adatom's_rough_share_of_the_motion_along_the_path": 0.99, "atoms_around_the_adatom_A": "Ag 0.00 0.00 0.00; Ni -1.28 -0.42 -2.19; Ni 1.28 -0.42 -2.19; Ni 0.00 1.15 -3.56; Ni 1.26 -2.88 -2.53; Ni -1.26 -2.88 -2.53"}, "saddle of the descent by exchange": {"energy_over_the_terrace_site_eV": 1.038, "nearest_neighbours_A": "1 Ni at 2.53, 1 Ni at 2.60, 1 Ni at 2.64, 1 Ni at 3.01", "distance_beyond_the_edge's_row_A": -0.69, "height_over_the_edge's_row_A": 1.61, "most_displaced_atom_of_the_slab": "Ni, by 1.42 Å, with its neighbours 1 Ni at 2.31, 1 Ni at 2.32, 1 Ag at 2.60, 1 Ni at 2.69 Å", "adatom's_Bader_charge_e": -0.06, "adatom's_Hirshfeld_moment_muB_along_the_top_layer's": -0.02, "change_in_the_work_function_eV": -0.24, "adatom's_rough_share_of_the_motion_along_the_path": 0.4, "atoms_around_the_adatom_A": "Ag 0.00 0.00 0.00; Ni -0.60 -1.60 -1.87; Ni -0.57 2.30 -1.07; Ni 1.93 1.04 -1.46; Ni 1.93 -1.47 -1.78; Ni 0.68 0.01 -3.29; Ni -2.90 1.00 -1.45; Ni -1.79 0.00 -3.32; Ni -3.07 -1.49 -1.83; Ni 0.74 2.51 -2.98"}, "site at the step's foot": {"energy_over_the_terrace_site_eV": -0.246, "nearest_neighbours_A": "1 Ni at 2.67, 2 Ni at 2.70, 1 Ni at 2.71, 1 Ni at 2.72", "distance_beyond_the_edge's_row_A": 2.62, "height_over_the_edge's_row_A": 0.37, "most_displaced_atom_of_the_slab": "Ni, by 0.04 Å", "adatom's_Bader_charge_e": 0.0, "adatom's_Hirshfeld_moment_muB_along_the_top_layer's": -0.03, "change_in_the_work_function_eV": -0.16, "atoms_around_the_adatom_A": "Ag 0.00 0.00 0.00; Ni 0.00 -2.56 -0.76; Ni 1.27 -0.97 -2.17; Ni -1.28 -0.96 -2.17; Ni 1.26 1.52 -1.86; Ni -1.27 1.53 -1.86; Ni 2.51 -2.53 -0.76; Ni -2.51 -2.52 -0.76; Ni 0.00 0.53 -3.76"}, "saddle along the step's foot": {"energy_over_the_terrace_site_eV": -0.083, "nearest_neighbours_A": "1 Ni at 2.56, 1 Ni at 2.71, 1 Ni at 2.76, 1 Ni at 2.77", "distance_beyond_the_edge's_row_A": 2.41, "height_over_the_edge's_row_A": 0.61, "most_displaced_atom_of_the_slab": "Ni, by 0.09 Å", "adatom's_Bader_charge_e": 0.02, "adatom's_Hirshfeld_moment_muB_along_the_top_layer's": -0.03, "change_in_the_work_function_eV": -0.18, "adatom's_rough_share_of_the_motion_along_the_path": 0.97, "atoms_around_the_adatom_A": "Ag 0.00 0.00 0.00; Ni -0.01 -0.74 -2.45; Ni -0.01 1.75 -2.06; Ni 1.24 -2.27 -0.96; Ni -1.26 -2.27 -0.96; Ni 2.51 -0.71 -2.35; Ni -2.52 -0.71 -2.35; Ni 2.50 1.75 -2.05; Ni -2.51 1.75 -2.06"}}, "clean_surface": {"work_function_eV": {"RPBE": 4.63, "r²SCAN+rVV10": 4.88}, "largest_Hirshfeld_moment_of_an_atom_muB": {"RPBE": 0.78, "r²SCAN+rVV10": 0.92}}, "free_atom": {"moment_muB": {"RPBE": 1.0, "r²SCAN+rVV10": 1.0}}, "run_times": ["r²SCAN+rVV10 relaxation of a bulk metal in the DFT code (1 atoms): 9 s on 8 vCPUs (AMD EPYC).", "r²SCAN+rVV10 relaxation of a clean slab (80 atoms): 1,338 s on 16 vCPUs (Intel Xeon).", "RPBE relaxation of a bulk metal in the DFT code (1 atoms): 8 s on 8 vCPUs (AMD EPYC).", "RPBE relaxation of a clean slab, 2 runs (80 atoms): 109 to 387 s each on 16 vCPUs (Intel Xeon 6975P-C).", "search for sites and paths on the learned potential PET-OMat-S v1.0.0 (81 atoms): 104 s on 8 vCPUs (Intel Xeon).", "RPBE single points that steer the search in the DFT code, 7 runs (81 atoms): 13 to 25 s each on one H100.", "search for sites and paths on the learned potential PET-OMat-S v1.0.0, corrected to the DFT points so far, 3 runs (81 atoms): 182 to 190 s each on 8 vCPUs (Intel Xeon).", "RPBE points that settle a minimum, and its search for lower states, in the DFT code, 3 runs (81 atoms): 27 to 60 s each on one H100.", "RPBE points that settle a saddle, and its search for lower states, in the DFT code, 4 runs (81 atoms): 37 to 50 s each on one H100.", "RPBE single point of a clean slab, with the search for lower states, in the DFT code (80 atoms): 491 s on 16 vCPUs (AMD EPYC 9755).", "RPBE states of a free atom in the DFT code (1 atoms): 10 s on 8 vCPUs (AMD EPYC).", "RPBE single points for the adatom's vibrations in the DFT code, 6 runs (81 atoms): 29 to 46 s each on one H100.", "r²SCAN+rVV10 single point of a clean slab, with the search for lower states, in the DFT code (80 atoms): 1,713 s on 16 vCPUs (Intel Xeon).", "r²SCAN+rVV10 states of a free atom in the DFT code (1 atoms): 31 s on 8 vCPUs (AMD EPYC).", "r²SCAN+rVV10 points that settle a minimum, and its search for lower states, in the DFT code, 3 runs (81 atoms): 49 to 73 s each on one H100.", "r²SCAN+rVV10 points that settle a saddle, and its search for lower states, in the DFT code, 4 runs (81 atoms): 62 to 72 s each on one H100."]}